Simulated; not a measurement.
{"formula": "Cs2U(BO3)2", "space_group": "R-3m", "property": "refractive index and optical absorption", "method": {"name": "r²SCAN+U by independent particles, moved to HSE06's gap, without excitons, local fields, phonons or spin–orbit coupling", "program": "dft", "known_error": "We have no test on magnets, and in our tests on 54 other crystals with direct gaps over 1.2 eV, it missed the refractive index measured below the gap by 3% on average."}, "notes": ["In a magnet one shift for all transitions is crude, and those within an ion's own shell, which colour many such crystals, are missing. Its magnetic order, with its orbitals, has less symmetry than the given structure, and so adds to any difference between polarisations. Domains, or warmth, would average that part out. With uranium, spin–orbit coupling could lower the edge by anything from almost nothing to about 1.2 eV, and no value from this spectrum is corrected for that. If p, d or f levels of uranium form a band edge, spin–orbit coupling mixes them, which can brighten a weak or forbidden transition, though not one that parity forbids, and can shrink the spread between polarisations. r²SCAN+U misplaces the f levels of uranium, so the transitions from or to them are unreliable.", "Spin–orbit coupling, which is left out, splits a partly filled f shell, and may change the gap and this spectrum markedly.", "The onsets share the error of HSE06's gap. We have no test on such magnets, and in our tests on four magnetic dioxides of actinides HSE06 missed the measured gap by 0.3 eV on average.", "Coordinates of k are in the reciprocal axes of the conventional cell.", "The remaining notes are on the crystal's structure and ground state.", "The ground state's moments on uranium are the spins alone, without the orbital moments that spin–orbit coupling brings. The real moments on uranium, and their order, may be quite different, or they may vanish.", "In our tests on UO₂, CeO₂ and CeF₃, the gap in r²SCAN+U was about 1 to 3 eV too narrow (against the measured gaps in Chen and Kaltsoyannis, J. Phys. Chem. C 126, 11426, 2022; Lukens et al., Chemical Science, 2023; and Itoh et al., Journal of Luminescence, 2009).", "r²SCAN+U can choose the wrong magnetic order, or give one to a crystal that really has none."], "caution": "Some of these results are doubtful; see the notes after them.", "structure": {"cell": {"a": 5.62, "c": 20.441}, "sites": [["Cs", "6c", 0, 0, 0.212], ["U", "3a", 0, 0, 0], ["B", "6c", 0, 0, 0.3958], ["O", "18h", 0.1421, 0.8579, 0.6034]], "relaxed_in": "r²SCAN+U (U = 1 eV on uranium)", "starting_structure": "a calculated one from the Alexandria database"}, "values": {"refractive_index_at_long_wavelengths": 1.74, "electronic_permittivity": 3.04, "refractive_index_at_589_nm": 1.77, "refractive_index_at_589_nm_by_polarisation": {"across c": 1.8, "along c": 1.7}, "birefringence_at_long_wavelengths": 0.089, "birefringence_at_589_nm": 0.097, "abbe_number": 45, "onset_of_direct_absorption_at_1_per_μm_eV": 3.82, "onset_above_band_gap_eV": 0.77, "onset_of_direct_absorption_at_10_per_μm_eV": 5.87, "direct_absorption_at_589_nm_per_μm": 0, "efficiency_of_an_ideal_solar_cell_0.5_μm_thick_by_direct_absorption_percent": 0.5}, "ground_state": {"method": "r²SCAN+U", "program": "dft", "energy_above_hull_meV_per_atom": 17, "magnetic_order": "ferromagnetic", "kind_of_order_is_decided_in_this_method": false}, "notes_on_the_results": {"notes": ["Every transition is moved up by 1.33 eV, which makes the least direct gap 3.12 eV, as in HSE06. The band gap in HSE06 is 3.05 eV, and without phonons nothing is absorbed between the two.", "The transition across r²SCAN+U's least direct gap, at the zone-boundary point k = (0, 0, 1.5), is forbidden or nearly so: its Kane energy 2|p|²/m is under 0.01 eV. No transition at that point up to 3.0 eV higher has a mean Kane energy of 1 eV.", "Direct absorption that is under 1 per μm, but can still matter in a thick piece, begins at the least direct gap of 3.12 eV.", "Some polarisation reaches 1 per μm at 3.63 eV, and each has done so by 5.11 eV. But they don't all reach it at once until 5.27 eV. By axis, it is first reached at 3.80 eV across c and 5.11 eV along c.", "Up to 10 eV, the mean ε₂, smoothed by 0.1 eV, has a peak of 1.4 at 7.2 eV.", "Sunlight (AM1.5G) offers 1.6 mA/cm² above the band gap of 3.05 eV, of which a film 500 nm thick on a mirror, with no reflection at its front, absorbs 0.2 by direct transitions. With only the radiative loss of a perfect absorber with that gap, a film's efficiency would be 0.5%.", "The order of its spins splits polarisations that the given structure makes alike, so the spread of the onsets is unsure, and the birefringence may owe something to that order.", "The remaining notes are on the crystal's structure and ground state.", "The magnetic order is undecided, since the lowest states are too close to rank with confidence.", "The gap depends on the order: in r²SCAN+U and on the same k-points, another state, with opposed spins and no net moment, has a gap that is 0.24 eV wider.", "An order of the f orbitals strains the crystal by up to 0.4% and shifts atoms by up to 0.01 Å, which is averaged out in the structure that is given."]}, "run_times": {"this_property": ["HSE06 single point with band energies, 2 runs (11 atoms, 45 k-points, bands at 6 k-points, spin-polarised): 5.0 to 5.5 min each on 16 vCPUs (Intel Xeon).", "PBEsol+U single point, 2 runs (11 atoms, 15 k-points, spin-polarised): 8 to 12 s each on 4 vCPUs (Intel Xeon).", "PBEsol+U search for the lowest filling of the orbitals (11 atoms, 15 k-points, spin-polarised, light settings): 25 s on 4 vCPUs (Intel Xeon).", "r²SCAN+U single point with independent-particle optics, 2 runs (11 atoms, 192 k-points, spin-polarised): 58 s (1 k-point for the optics, 30 empty bands) and 3.0 min (51 empty bands, k·p interpolation between the k-points) on 16 vCPUs.", "Together these used 3.9 vCPU-hours."]}}